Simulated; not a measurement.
{"formula": "BaBe2(BO3)2", "space_group": "C2/c", "property": "band gap", "method": {"name": "HSE06, without phonons or spin–orbit coupling, but for the values that name the coupling", "program": "dft"}, "notes": ["HSE06's band edges were sought on its k-mesh, at points where the ground state's bands lie at or near their edges, and where its own levels pointed to a narrower gap. So a place that symmetry doesn't fix is usually taken from those bands, and is only rough.", "Coordinates of k are in the reciprocal axes of the conventional cell."], "structure": {"cell": {"a": 11.588, "b": 4.548, "c": 9.413, "beta": 110.39}, "sites": [["Ba", "4e", 0, 0.0298, 0.25], ["Be", "8f", 0.2493, 0.4459, 0.8409], ["B", "8f", 0.1567, 0.4306, 0.5406], ["O", "8f", 0.1333, 0.4566, 0.8987], ["O", "8f", 0.1346, 0.1399, 0.5582], ["O", "8f", 0.2073, 0.3973, 0.1699]], "relaxed_in": "r²SCAN", "starting_structure": "a calculated one from the Open Quantum Materials Database"}, "values": {"band_gap_eV": 7.44, "gap_type": "indirect", "valence_top_at": "near k = (0, 0.55, 0)", "conduction_bottom_at": "Γ", "least_direct_gap_eV": 7.58, "least_direct_gap_at": "Γ", "band_gap_with_spin_orbit_eV": 7.44}, "ground_state": {"method": "r²SCAN", "program": "dft", "energy_above_hull_meV_per_atom": 0, "band_gap_eV": 6.32, "magnetic_order": "none"}, "notes_on_the_results": {"notes": ["Spin–orbit coupling doesn't change the gap in r²SCAN on this structure, and so is taken not to change HSE06's."], "on_the_method": {"known_error": "In our tests on 19 crystals other than halides to which it gave over 6 eV, HSE06 missed the measured gap, mostly an edge of absorption, by 0.65 eV on average, and was usually too narrow."}}, "run_times": {"this_property": ["HSE06 single point with band energies (22 atoms, 24 k-points, bands at 4 k-points): 14 s on 16 vCPUs (Intel Xeon).", "r²SCAN+SOC single point with band energies (22 atoms, 48 k-points, with a search for the band edges over many further k-points): 23 s on 16 vCPUs (Intel Xeon).", "Together these used 9.9 vCPU-minutes.", "Of these, the runs added for a study of the band edges with spin–orbit coupling (methods run: r²SCAN+SOC) used 6.1 vCPU-minutes.", "A calculation may also rest on runs that weren't added for it."]}}